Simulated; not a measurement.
{"formula": "Tl2V5O13", "space_group": "I4mm", "property": "Bader charges", "method": {"name": "r²SCAN+U (U = 1 eV on V), with Bader's analysis of the density", "program": "our DFT code", "known_error": "In our tests on over 100 crystals, our DFT code's and VASP's mean charges of an element differed by 0.01 e in the median, and by about 0.3 e at most, in perchlorates, where our DFT code's match a calculation with all the electrons."}, "notes": ["Sites are numbered by element in the order of the structure's list, and are given only where an element's atoms differ by 0.05 e or more.", "A Bader charge is not an oxidation state: in a salt it's usually smaller, and in an alloy it also counts how the atoms share the space.", "Our own script averages the atoms' charges, and gives any maximum of the density on a bond between two like atoms of a non-metal or metalloid to those atoms.", "The values leave out spin–orbit coupling.", "The remaining notes are on the crystal's structure and ground state.", "r²SCAN+U can choose the wrong magnetic order, or give one to a crystal that really has none.", "A U can give moments to a compound with one d electron that really has none, as it does the metal SrVO₃, and VO₂, whose ions really pair."], "structure": {"cell": {"a": 7.782, "c": 10.732}, "sites": [["Tl", "4b", 0, 0.5, 0], ["V", "2a", 0, 0, 0.0905], ["V", "8c", 0.2222, 0.2222, 0.7508], ["O", "2a", 0, 0, 0.9411], ["O", "8c", 0.1685, 0.1685, 0.1397], ["O", "8c", 0.2158, 0.2158, 0.3863], ["O", "8d", 0.2719, 0, 0.7271]], "relaxed_in": "r²SCAN+U (U = 1 eV on V)", "starting_structure": "a calculated one from the Open Quantum Materials Database"}, "values": {"mean_charges_e": {"Tl": 0.89, "V": 2.26, "O": -1.01}, "charges_of_unlike_sites_e": {"V1": 2.17, "V2": 2.28, "O1": -0.89, "O2": -1.05, "O3": -0.86, "O4": -1.13}, "mean_basin_volumes_Å3": {"Tl": 29.0, "V": 7.7, "O": 16.8}}, "ground_state": {"method": "r²SCAN+U", "program": "our DFT code", "energy_above_hull_meV_per_atom": 9, "magnetic_order": "antiferromagnetic"}, "notes_on_the_results": {"notes": ["The basins leave out 3% of the cell, where the density is under 0.001 electrons per bohr³."]}, "run_times": {"this_property": ["Our DFT code, r²SCAN+U single point with Bader charges (40 atoms, 72 k-points, spin-polarised): 1.7 min on 16 vCPUs (Intel Xeon)."]}}